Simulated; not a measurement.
{"series": "added I (1/8 for each (1×1) cell), on bare fcc (110) faces of the class: metal", "what_changes": "the material, and with it the slab's cell and thickness", "about": "These values are gathered from the members' own records, and the series may have further members that aren't given here. A pair of members is compared in the methods that have both. The methods disagree on it if two put it in opposite orders, each by more than any stated margin, and it's otherwise too close to tell if one is within that margin. Signs are counted likewise. A percentage is null where the mean size is within the margin. Agreement between methods doesn't show that they're right.", "quantities": [{"quantity": "the mean energy of 1/2 I₂(g) → I(surface), in eV", "methods_and_checks": ["r²SCAN+rVV10, on the lowest structures that a search on learned potentials and DFT's relaxations found. A mean or a change counts from the starting surface. RPBE and rev-vdW-DF2 are single points on the r²SCAN+rVV10 structures and lattice, and of those only rev-vdW-DF2 has dispersion. The cell keeps the untreated lattice, so a modified layer can be strained. Energies have no zero-point, thermal or spin–orbit terms, and none is a barrier. Against measurements, r²SCAN+rVV10 overbound atoms on metals by a mean 12% of their bonds (28% for halogens), where RPBE erred by 5%, and its shifts of levels were off by 38%. Both missed our marks."], "members": [{"member": "bare Al(110), at 1.1 per nm²", "note": "The added atoms lie on the surface, and break none of its back bonds.", "r²SCAN+rVV10": -1.74, "RPBE": -1.29, "rev-vdW-DF2": -1.59}, {"member": "bare Cu(110), at 1.4 per nm²", "note": "The added atoms lie on the surface, and break none of its back bonds.", "r²SCAN+rVV10": -2.26, "RPBE": -1.38, "rev-vdW-DF2": -1.91}], "agreement": {"margin": 0.03, "all methods": {"on_each_member's_sign": {"agree": 2, "disagree": 0}, "on_each_pair's_order": {"agree": 1, "disagree": 0}}, "RPBE against r²SCAN+rVV10": {"on_each_member's_sign": {"agree": 2, "disagree": 0}, "on_each_pair's_order": {"agree": 1, "disagree": 0}, "mean_difference": 0.665, "mean_absolute_difference_as_percent_of_the_mean_size": 33.2, "mean_absolute_difference_in_changes_between_members_as_percent_of_their_mean_size": 82.7}, "rev-vdW-DF2 against r²SCAN+rVV10": {"on_each_member's_sign": {"agree": 2, "disagree": 0}, "on_each_pair's_order": {"agree": 1, "disagree": 0}, "mean_difference": 0.25, "mean_absolute_difference_as_percent_of_the_mean_size": 12.5, "mean_absolute_difference_in_changes_between_members_as_percent_of_their_mean_size": 38.5}}}, {"quantity": "the change of the work function, in eV", "methods_and_checks": ["r²SCAN+rVV10, on the lowest structures that a search on learned potentials and DFT's relaxations found. A mean or a change counts from the starting surface. RPBE and rev-vdW-DF2 are single points on the r²SCAN+rVV10 structures and lattice, and of those only rev-vdW-DF2 has dispersion. The cell keeps the untreated lattice, so a modified layer can be strained. Energies have no zero-point, thermal or spin–orbit terms, and none is a barrier. Against measurements, r²SCAN+rVV10 overbound atoms on metals by a mean 12% of their bonds (28% for halogens), where RPBE erred by 5%, and its shifts of levels were off by 38%. Both missed our marks."], "members": [{"member": "bare Al(110), at 1.1 per nm²", "r²SCAN+rVV10": 0.1, "RPBE": 0.11, "rev-vdW-DF2": 0.12}, {"member": "bare Cu(110), at 1.4 per nm²", "r²SCAN+rVV10": -0.08, "RPBE": -0.06, "rev-vdW-DF2": -0.1}], "agreement": {"margin": 0.03, "all methods": {"on_each_member's_sign": {"agree": 2, "disagree": 0}, "on_each_pair's_order": {"agree": 1, "disagree": 0}}, "RPBE against r²SCAN+rVV10": {"on_each_member's_sign": {"agree": 2, "disagree": 0}, "on_each_pair's_order": {"agree": 1, "disagree": 0}, "mean_difference": 0.015, "mean_absolute_difference_as_percent_of_the_mean_size": 16.7, "mean_absolute_difference_in_changes_between_members_as_percent_of_their_mean_size": 5.6}, "rev-vdW-DF2 against r²SCAN+rVV10": {"on_each_member's_sign": {"agree": 2, "disagree": 0}, "on_each_pair's_order": {"agree": 1, "disagree": 0}, "mean_difference": 0.0, "mean_absolute_difference_as_percent_of_the_mean_size": 22.2, "mean_absolute_difference_in_changes_between_members_as_percent_of_their_mean_size": 22.2}}}]}